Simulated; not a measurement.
{"formula": "Y2RuZn2", "space_group": "C2/m", "property": "orbital make-up of the electronic states", "method": {"name": "r²SCAN, with Löwdin's projections of the states", "program": "our DFT code", "known_error": "In our tests on 61 crystals, our DFT code and VASP agreed within 0.05 eV on a centre and 1 point on a share nine times in ten, but another choice of orbitals often changes a share by 10 to 60% of itself, and typically moves a centre by 0.1 eV, or by 0.3 for an early metal's d and 0.7 for a metal's p."}, "notes": ["Our DFT code projects the states on free atoms' orbitals, made orthogonal by Löwdin's method, and our own script averages over energy, so counts and shares are approximate.", "A shell's centre is the mean energy of the middle 80% of its filled states, over all its element's atoms, and its marks are the means around their 10% and 90% points. Its count includes its share of the bonds, so a formally empty shell has one too.", "In our tests against measurement (in arXiv:1505.05245 and arXiv:2007.11150), r²SCAN put the d states of Zn and Cd 1.6 to 3.2 eV too high.", "Energies are from the Fermi level, and states are counted down to −12 eV, or −17 for Y 4d and Zn 3d. A shell may have gaps between its marks, so its centre is a mean and needn't be a level. Weight in a distant band can pull a mark far out, and the centre too.", "Densities of states are of both spins, and are converged to about 5%, except beside narrow peaks and in dips. Those at the Fermi level are averaged over about 0.1 eV, so beside a steep edge they take in its tail.", "The rest of the states lies in shells that aren't named, such as most elements' outer s, or in no orbital, as between the atoms. Most metals' empty p shells aren't projected on, so their neighbours' counts and shares take in part of that weight.", "The d shell of Y is wide enough to take in part of the neighbours' states, so its weight in the filled states and at the Fermi level can be too high."], "values": {"filled_shells": {"Y 4d": {"electrons_per_atom": 2.2, "centre_eV": -1.93, "lower_mark_eV": -4.9, "upper_mark_eV": -0.3}, "Ru 4d": {"electrons_per_atom": 7.8, "centre_eV": -1.87, "lower_mark_eV": -3.4, "upper_mark_eV": -0.8}, "Zn 3d": {"electrons_per_atom": 9.9, "centre_eV": -7.3, "lower_mark_eV": -7.5, "upper_mark_eV": -7.1}}, "states_at_the_fermi_level_per_eV_per_atom": 0.72, "mean_states_per_eV_per_atom_in_ranges_from_the_fermi_level": {"−1.5 to 0 eV": 0.76, "−0.3 to 0 eV": 0.57, "0 to 0.3 eV": 0.76, "0 to 1.5 eV": 0.72}, "shares_at_the_fermi_level_percent": {"Y 4d": 50, "Ru 4d": 18, "Zn 3d": 1, "the rest": 31}, "states_at_the_fermi_level_per_eV_per_atom_of_its_element": {"Y 4d": 0.9, "Ru 4d": 0.64, "Zn 3d": 0.013}}, "structure": {"cell": {"a": 10.412, "b": 3.953, "c": 10.973, "beta": 111.62}, "sites": [["Y", "4i", 0.0037, 0, 0.3365], ["Y", "4i", 0.1973, 0, 0.1281], ["Ru", "4i", 0.3004, 0, 0.6829], ["Zn", "4i", 0.3313, 0, 0.4493], ["Zn", "4i", 0.4784, 0, 0.108]], "relaxed_in": "r²SCAN", "starting_structure": "a calculated one from the Alexandria database"}, "ground_state": {"method": "r²SCAN", "program": "our DFT code", "energy_above_hull_meV_per_atom": 43, "magnetic_order": "none"}, "notes_on_the_results": {"notes": ["Within 1.5 eV of the Fermi level the density of states, per eV and atom and averaged over about 0.1 eV, is highest (1.28) at −1.45 eV. It stays above half of that from −2.93 to −0.63 eV, which reaches beyond those 1.5 eV. Within 1.5 eV of the Fermi level it is lowest (0.50) at −0.30 eV."]}, "run_times": {"this_property": ["Our DFT code, r²SCAN single point with density of states (10 atoms, 10×10×10 k-mesh, 18×18×18 k-mesh for the density of states): 2.0 min on 16 vCPUs (AMD EPYC)."]}}